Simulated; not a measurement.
{"formula": "HoFe2B2", "space_group": "I4/mmm", "property": "plasma frequency and Fermi velocity", "method": {"name": "r²SCAN", "program": "Our DFT code and BoltzTraP2 26.3.1", "known_error": "In our tests on 28 metals, its plasma frequencies missed the measured ones by 13% in the median and were mostly too high, most of all in the magnets Fe and FeSn, at 1.7 and 2.6 times the measured."}, "notes": ["BoltzTraP2 interpolated the bands from 338 irreducible k-points. The sums over the Fermi surface are at 300 K, without spin–orbit coupling. The plasma frequency is Drude's, unscreened. All electrons are taken to have one mean free path λ, which isn't calculated. Correlations that make electrons heavier are left out.", "These are the figures of the magnetic order that is given, and can change much with that order.", "The remaining notes are on the crystal's structure and ground state.", "Ho is calculated as trivalent, with its 4f electrons held in the core, so their moment and levels are left out. Its PAW file is pslibrary's, regenerated with an added f projector that was set by agreement with VASP.", "r²SCAN puts the magnetic metals Cr, Fe and Co too low in energy beside many of their compounds, so one that has been made can seem unstable, most of all where that element is among its competing phases.", "r²SCAN can give a metal moments that are too large, or that the real one lacks, and can choose the wrong order."], "structure": {"cell": {"a": 3.457, "c": 9.667}, "sites": [["Ho", "2a", 0, 0, 0], ["Fe", "4d", 0, 0.5, 0.25], ["B", "4e", 0, 0, 0.3775]], "relaxed_in": "r²SCAN", "starting_structure": "a calculated one from the Materials Project"}, "values": {"plasma_frequency_eV": 3.95, "rms_fermi_velocity_1e5_m_per_s": 4.99, "resistivity_times_mean_free_path_1e-16_ohm_m2": 17.4, "lowest_plasma_frequency_eV": 3.51, "highest_plasma_frequency_eV": 4.7, "resistivity_times_mean_free_path_along_best_axis_1e-16_ohm_m2": 14.1, "resistivity_times_mean_free_path_along_worst_axis_1e-16_ohm_m2": 19.7, "spin_polarisation_of_current_percent": 71}, "ground_state": {"method": "r²SCAN", "program": "our DFT code", "energy_above_hull_meV_per_atom": 48, "magnetic_order_without_4f_moments": "ferromagnetic"}, "notes_on_the_results": {"notes": ["The plasma frequency is 3.51 eV in the ab plane and 4.70 along c, with a root mean square of 3.95.", "The resistivity times λ is 19.7 × 10⁻¹⁶ Ω m² in the ab plane and 14.1 along c, with a harmonic mean of 17.4.", "The mean plasma frequency is 3.65 eV for the majority spin and 1.49 eV for the minority spin, which add in squares. In these sums the two spins have 0.18 and 0.10 states per eV and atom, with root-mean-square velocities of 5.81 and 3.11 × 10⁵ m/s. With one relaxation time, the current's spin polarisation is 71%, in favour of the majority spin."]}, "run_times": {"this_property": ["Our DFT code, r²SCAN single point with band energies (5 atoms, 1,568 k-points, bands at 117 k-points, spin-polarised): 12 s on 4 vCPUs (AMD EPYC).", "Our DFT code, r²SCAN single point with band energies, 2 runs (5 atoms, 1,568 k-points, spin-polarised): 8 s (bands at 320 k-points) and 10 s (bands at 338 k-points) on 16 vCPUs (AMD EPYC).", "BoltzTraP2, band interpolation and Boltzmann transport, 2 runs (5 atoms): 11 s (9 bands, 117 irreducible k-points) and 12 s (10 bands, 338 irreducible k-points) on 4 vCPUs (AMD EPYC).", "Together these used 7.1 vCPU-minutes."]}}